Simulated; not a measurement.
{"conductor": "TaSi2 (C40)", "space_group": "P6_222 (180)", "shape": "a free-standing (0001) film", "atoms_in_the_bare_cut's_repeat": "Ta8Si16", "nominal_thickness_nm_at_r²SCAN's_lattice": 1.75, "series": ["The (0001) films of TaSi2 (C40)", "Conductors' bare films of about 1.8 nm in thickness"], "about": "The ballistic conductance counts the channels that are open along the current, with the atoms at rest. It's the most that this perfect periodic structure could pass, with ideal contacts, and isn't a resistivity: a real line conducts far less once it's longer than a mean free path, and roughness can scatter its surface's states most.", "method": "Plane-wave PAW DFT in VASP, in r²SCAN, PBEsol, RPBE and PBEsol+SOC, at 450 eV, with the datasets Si and Ta_pv, about 15 Å of vacuum and no dipole correction. The structure is r²SCAN's, and in PBEsol and RPBE it's scaled evenly to that method's own bulk volume, without being relaxed again. PBEsol+SOC adds spin–orbit coupling to PBEsol's converged potential, without further self-consistency. The self-consistent run, which gives the work function, has a Gaussian smearing of 0.06 eV, and k-points that span 60 Å or more. In its fixed potential we took the bands and their slopes at 111 k-points in r²SCAN. Our own script then continued each level linearly across its cell of that mesh, found the chemical potential at 300 K, and averaged the number of open channels over the electrons' energies. The bulk's values are calculated likewise, along the same direction. The nominal thickness is that of a layer that holds the conductor's atoms at the bulk's mean volume for an atom. The excess energy is at 0 K, over as much of the bulk crystal as its atoms make. 1 fΩ m² is 10⁻¹⁵ Ω m², and one quantum is 77.5 µS.", "structure_found_by": "It's a flat cut through the crystal. It keeps r²SCAN's bulk lattice along its plane, in the shortest repeat. PBEsol relaxed all its atoms, both as cut and from a shaken start with no symmetry. The shaken one ended no lower, to within 8 meV, so r²SCAN then relaxed the other. Longer repeats and other packings weren't searched, so it needn't be the lowest form, and a real film might reconstruct or break up. r²SCAN's relaxation has 0.1 eV of smearing, and k-points that span 40 Å or more. With those it also tried a start with parallel moments and one with mixed signs. No moment of 0.1 μB stayed that lowers the cell by 3 meV, so the final runs start with no spin.", "tests": "Our sums gave free electrons' exact conductance within 1% in one, two and three dimensions, but they can miscount at a node or a small gap, usually upwards, unless the mesh there is very fine. Several metals' bulk conductances are within about 1% of those that a second code, our DFT code, gave by another method, and CoSi's and CuAl2's within 3%. A finer mesh moved most tested bulks' by at most about 1%. In seven films, of Cu, Ru, Mo, NiAl, MoP, CoSi and NbAs, a cutoff of 600 eV, 5 Å more vacuum, denser k-points or a finer mesh for the bands moved r²SCAN's conductance by at most 1.1%, its excess energy by 0.4% and its work function by 0.03 eV (0.7%). ", "lab_check": "The conductance hasn't been checked against measurements. The work functions missed our check, on 24 clean faces of ten elements, in films of 1.5 nm or more, against Derry, Kern and Worth's recommended values (as arXiv:1902.07811 quotes them). On average r²SCAN's were 0.28 eV (5.9%) off, PBEsol's 0.20 eV (4.2%) and RPBE's 0.41 eV (8.7%), mostly too low, where our mark was 5%. Their changes between faces were 38 to 43% off, against a mark of 35%, though about 89% had the right sign.", "results": {"r²SCAN": {"ballistic_conductance_along": {"[11-20]": {"in_quanta_of_2e2_over_h_per_nm_of_width": 10.4, "per_area_of_the_cross_section_per_fOhm_m2": 0.463, "the_bulk's_per_fOhm_m2": 0.373, "over_the_bulk's": 1.24, "quanta_with_the_chemical_potential_shifted_by_eV": {"-0.2": 10.2, "-0.1": 11.1, "+0.1": 10.5, "+0.2": 10.5}, "conductivity_over_the_bulk's_if_all_states_had_one_lifetime": 0.916}, "[10-10]": {"in_quanta_of_2e2_over_h_per_nm_of_width": 9.44, "per_area_of_the_cross_section_per_fOhm_m2": 0.419, "the_bulk's_per_fOhm_m2": 0.355, "over_the_bulk's": 1.18, "quanta_with_the_chemical_potential_shifted_by_eV": {"-0.2": 8.67, "-0.1": 9.71, "+0.1": 9.67, "+0.2": 9.9}, "conductivity_over_the_bulk's_if_all_states_had_one_lifetime": 0.805}}, "density_of_states_at_the_chemical_potential_per_eV_and_atom_of_the_conductor": 0.559, "the_bulk's_density_of_states": 0.301, "work_function_eV": 4.2, "excess_energy_eV_per_atom": 0.257, "excess_energy_per_nominal_surface_J_m2": 2.49}, "PBEsol": {"lengths_scaled_by": 0.9975, "ballistic_conductance_along": {"[11-20]": {"in_quanta_of_2e2_over_h_per_nm_of_width": 10.7, "per_area_of_the_cross_section_per_fOhm_m2": 0.477, "the_bulk's_per_fOhm_m2": 0.374, "over_the_bulk's": 1.27, "quanta_with_the_chemical_potential_shifted_by_eV": {"-0.2": 10.1, "-0.1": 11.3, "+0.1": 10.8, "+0.2": 10.9}, "conductivity_over_the_bulk's_if_all_states_had_one_lifetime": 0.974}, "[10-10]": {"in_quanta_of_2e2_over_h_per_nm_of_width": 9.86, "per_area_of_the_cross_section_per_fOhm_m2": 0.438, "the_bulk's_per_fOhm_m2": 0.359, "over_the_bulk's": 1.22, "quanta_with_the_chemical_potential_shifted_by_eV": {"-0.2": 8.76, "-0.1": 10.0, "+0.1": 10.0, "+0.2": 10.2}, "conductivity_over_the_bulk's_if_all_states_had_one_lifetime": 0.858}}, "density_of_states_at_the_chemical_potential_per_eV_and_atom_of_the_conductor": 0.607, "the_bulk's_density_of_states": 0.326, "work_function_eV": 4.28, "excess_energy_eV_per_atom": 0.267, "excess_energy_per_nominal_surface_J_m2": 2.61}, "RPBE": {"lengths_scaled_by": 1.0097, "ballistic_conductance_along": {"[11-20]": {"in_quanta_of_2e2_over_h_per_nm_of_width": 11.1, "per_area_of_the_cross_section_per_fOhm_m2": 0.485, "the_bulk's_per_fOhm_m2": 0.37, "over_the_bulk's": 1.31, "quanta_with_the_chemical_potential_shifted_by_eV": {"-0.2": 10.1, "-0.1": 11.4, "+0.1": 10.7, "+0.2": 10.6}, "conductivity_over_the_bulk's_if_all_states_had_one_lifetime": 0.999}, "[10-10]": {"in_quanta_of_2e2_over_h_per_nm_of_width": 10.1, "per_area_of_the_cross_section_per_fOhm_m2": 0.442, "the_bulk's_per_fOhm_m2": 0.353, "over_the_bulk's": 1.25, "quanta_with_the_chemical_potential_shifted_by_eV": {"-0.2": 8.56, "-0.1": 9.99, "+0.1": 10.4, "+0.2": 10.2}, "conductivity_over_the_bulk's_if_all_states_had_one_lifetime": 0.87}}, "density_of_states_at_the_chemical_potential_per_eV_and_atom_of_the_conductor": 0.651, "the_bulk's_density_of_states": 0.338, "work_function_eV": 4.12, "excess_energy_eV_per_atom": 0.23, "excess_energy_per_nominal_surface_J_m2": 2.19}, "PBEsol+SOC": {"lengths_scaled_by": 0.9975, "ballistic_conductance_along": {"[11-20]": {"in_quanta_of_2e2_over_h_per_nm_of_width": 10.5, "per_area_of_the_cross_section_per_fOhm_m2": 0.466, "the_bulk's_per_fOhm_m2": 0.372, "over_the_bulk's": 1.25, "quanta_with_the_chemical_potential_shifted_by_eV": {"-0.2": 9.53, "-0.1": 10.4, "+0.1": 9.86, "+0.2": 9.64}, "conductivity_over_the_bulk's_if_all_states_had_one_lifetime": 0.883}, "[10-10]": {"in_quanta_of_2e2_over_h_per_nm_of_width": 9.66, "per_area_of_the_cross_section_per_fOhm_m2": 0.429, "the_bulk's_per_fOhm_m2": 0.359, "over_the_bulk's": 1.19, "quanta_with_the_chemical_potential_shifted_by_eV": {"-0.2": 8.46, "-0.1": 9.37, "+0.1": 9.59, "+0.2": 9.32}, "conductivity_over_the_bulk's_if_all_states_had_one_lifetime": 0.793}}, "density_of_states_at_the_chemical_potential_per_eV_and_atom_of_the_conductor": 0.611, "the_bulk's_density_of_states": 0.339}}, "agreement_on_the_conductance_per_area": {"[11-20]": {"range_across_methods_as_percent_of_their_mean": 5, "it_is": "above the bulk's in every method"}, "[10-10]": {"range_across_methods_as_percent_of_their_mean": 5, "it_is": "above the bulk's in every method"}}, "inside_the_film": {"about": "In r²SCAN.", "layers": 8, "spacings_of_the_top_layers_in_the_bulk_and_here_A": [[2.185, 2.21], [2.185, 2.192], [2.185, 2.189]]}, "structure_in_r²SCAN": {"repeat_A": [[4.7827, 0.0, 0.0], [2.3914, 4.142, 0.0]], "currents'_directions": {"[11-20]": [1.0, 0.0, 0.0], "[10-10]": [0.866, -0.5, 0.0]}, "atoms_A": [["Si", 7.162, 5.59, 7.404], ["Si", 2.403, 2.694, 7.404], ["Ta", 4.783, 4.142, 7.583], ["Si", 3.511, 3.495, 9.662], ["Si", 6.054, 4.789, 9.662], ["Ta", 1.196, 2.071, 9.694], ["Si", 3.541, 4.79, 11.863], ["Si", 6.025, 3.494, 11.863], ["Ta", 3.587, 2.071, 11.867], ["Si", 7.176, 5.451, 14.051], ["Si", 2.389, 2.833, 14.051], ["Ta", 4.783, 4.142, 14.06], ["Si", 3.526, 3.489, 16.249], ["Si", 6.039, 4.795, 16.249], ["Ta", 1.196, 2.071, 16.24], ["Si", 3.527, 4.813, 18.437], ["Si", 6.038, 3.471, 18.437], ["Ta", 3.587, 2.071, 18.433], ["Si", 7.174, 5.435, 20.638], ["Si", 2.392, 2.848, 20.638], ["Ta", 4.783, 4.142, 20.606], ["Si", 3.639, 3.408, 22.896], ["Si", 5.926, 4.876, 22.896], ["Ta", 1.196, 2.071, 22.717]]}, "run_times": ["r²SCAN relaxation of a bulk crystal, in VASP, 2 runs (9 atoms): 101 to 241 s each on 16 vCPUs (AMD EPYC).", "r²SCAN bands of a bulk crystal, in VASP (9 atoms): 383 s on 32 vCPUs (Intel Xeon).", "PBEsol relaxation of a bulk crystal, in VASP, 2 runs (9 atoms): 39 to 92 s each on 16 vCPUs (AMD EPYC).", "PBEsol bands of a bulk crystal, in VASP (9 atoms): 187 s on 32 vCPUs (AMD EPYC).", "RPBE relaxation of a bulk crystal, in VASP, 2 runs (9 atoms): 45 to 143 s each on 16 vCPUs (AMD EPYC, Intel Xeon).", "RPBE bands of a bulk crystal, in VASP (9 atoms): 181 s on 32 vCPUs (AMD EPYC).", "PBEsol bands with spin–orbit coupling of a bulk crystal, in VASP (9 atoms): 596 s on 32 vCPUs (AMD EPYC).", "PBEsol relaxation of a film, in VASP, 2 runs (24 atoms): 466 to 831 s each on 32 vCPUs (AMD EPYC, Intel Xeon).", "r²SCAN relaxation of a film, in VASP (24 atoms): 1,317 s on 32 vCPUs (Intel Xeon).", "r²SCAN single point of a film, in VASP, 2 runs (24 atoms): 1,077 to 3,424 s each on 32 vCPUs (AMD EPYC, Intel Xeon).", "r²SCAN bands of a film, in VASP (24 atoms): 2,279 s on 32 vCPUs (Intel Xeon).", "r²SCAN single point of a bulk crystal, in VASP (9 atoms): 117 s on 16 vCPUs (AMD EPYC).", "PBEsol bands of a film, in VASP (24 atoms): 1,204 s on 32 vCPUs (AMD EPYC).", "PBEsol single point of a bulk crystal, in VASP (9 atoms): 55 s on 16 vCPUs (Intel Xeon).", "RPBE bands of a film, in VASP (24 atoms): 1,016 s on 32 vCPUs (Intel Xeon).", "RPBE single point of a bulk crystal, in VASP (9 atoms): 74 s on 16 vCPUs (Intel Xeon).", "PBEsol bands with spin–orbit coupling of a film, in VASP (24 atoms): 3,236 s on 32 vCPUs (Intel Xeon)."]}